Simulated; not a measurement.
{"formula": "Mg8CuIn2", "space_group": "Immm", "property": "Bader charges", "method": {"name": "r²SCAN, with Bader's analysis of the density", "program": "our DFT code", "known_error": "In our tests on over 100 crystals, our DFT code's and VASP's mean charges of an element differed by 0.01 e in the median, and by about 0.3 e at most, in perchlorates, where our DFT code's match a calculation with all the electrons."}, "notes": ["Sites are numbered by element in the order of the structure's list, and are given only where an element's atoms differ by 0.05 e or more.", "A Bader charge is not an oxidation state: in a salt it's usually smaller, and in an alloy it also counts how the atoms share the space.", "Our own script averages the atoms' charges, and gives any maximum of the density on a bond between two like atoms of a non-metal or metalloid to those atoms.", "Electrons between the atoms, as in an electride, count as an atom's unless the density has a maximum there."], "values": {"mean_charges_e": {"Mg": 1.34, "Cu": -4.17, "In": -3.27}, "charges_of_unlike_sites_e": {"Mg1": 1.38, "Mg2": 1.23, "Mg3": 1.37}, "mean_basin_volumes_Å3": {"Mg": 9.0, "Cu": 52.5, "In": 55.3}}, "structure": {"cell": {"a": 4.875, "b": 6.624, "c": 14.568}, "sites": [["Mg", "4g", 0, 0.2354, 0], ["Mg", "4i", 0, 0, 0.1837], ["Mg", "8l", 0, 0.2434, 0.3668], ["Cu", "2b", 0, 0.5, 0.5], ["In", "4j", 0.5, 0, 0.3205]], "relaxed_in": "r²SCAN", "starting_structure": "a calculated one from the Alexandria database"}, "ground_state": {"method": "r²SCAN", "program": "our DFT code", "energy_above_hull_meV_per_atom": 36, "magnetic_order": "none"}, "run_times": {"this_property": ["Our DFT code, r²SCAN single point with Bader charges (11 atoms, 432 k-points): 13 s on 16 vCPUs (AMD EPYC)."]}}